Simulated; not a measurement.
{"formula": "Tl2Zn3TcF12", "space_group": "R-3m", "property": "magnetic ground state among collinear orders", "method": {"name": "r²SCAN", "program": "dft", "known_error": "On insulators without a U in our tests, it told rightly whether a magnet has a net moment or is an antiferromagnet in 124 of 135, missed measured ordered moments by 0.4 μB on average, and gave an order to 9 of 22 that really have none. Its competing phases and elements may have used any of our builds. Put on one zero, their energies agreed within 0.13 meV per atom in nine of ten, but about one magnetic run in fifty ended in another state."}, "notes": ["The moments are spins alone, and a site's is that within a sphere whose radius is about 0.4 of its atom's shortest bond. That holds only a third to three quarters of a 4d or 5d ion's spin.", "A label such as F1 counts that element's sites, in the structure's order.", "The values with spin–orbit coupling rest on a further run, with no atom moved and the spins started along c. All the others leave it out."], "caution": "Some of these results are doubtful; see the notes after them.", "values": {"magnetic_order": "ferromagnetic", "kind_of_order_is_decided_in_this_method": false, "net_moment_μB_per_formula_unit": 3.0, "magnetisation_T": 0.12, "site_moments_μB": {"Tc": 1.73, "F1": 0.07}, "with_spin_orbit": {"sizes_of_spin_moments_μB": {"Tc": 1.73}, "net_spin_moment_μB_per_formula_unit": 3.0}, "without_it_on_the_same_k_points": {"sizes_of_spin_moments_μB": {"Tc": 1.73}, "net_spin_moment_μB_per_formula_unit": 3.0}, "list_of_orders": [{"order": "spins opposed in none of the Tc–Tc pairs at 7.24 Å and all at 7.60 Å", "energy_meV_per_magnetic_atom": -0.1}, {"order": "spins opposed in 2/3 of the Tc–Tc pairs at 7.24 Å and 2/3 at 7.60 Å", "energy_meV_per_magnetic_atom": -0.1}, {"order": "spins opposed in 2/3 of the Tc–Tc pairs at 7.24 Å and 1/3 at 7.60 Å", "energy_meV_per_magnetic_atom": -0.1}, {"order": "parallel spins", "energy_meV_per_magnetic_atom": 0}]}, "structure": {"cell": {"a": 7.241, "c": 19.036}, "sites": [["Tl", "6c", 0, 0, 0.4082], ["Zn", "9d", 0.5, 0, 0.5], ["Tc", "3a", 0, 0, 0], ["F", "18h", 0.1274, 0.8726, 0.9423], ["F", "18h", 0.1353, 0.8647, 0.1891]], "relaxed_in": "r²SCAN", "starting_structure": "a calculated one from the Alexandria database"}, "ground_state": {"method": "r²SCAN", "program": "dft", "energy_above_hull_meV_per_atom": 46}, "notes_on_the_results": {"notes": ["By their coarse meshes of k-points, the list's energies can be several meV off.", "The magnetic order is undecided, since the lowest states are too close to rank with confidence. One of them has opposed spins and no net moment, and the values are for another. The spins lie 7.2 Å or more apart and hardly couple, so they would be paramagnetic at all but the lowest temperatures.", "No state is clearly lower than this one, of those found from five collinear starts. The list's distances and energies, per Tc, are from rougher runs with fewer k-points, on the structure relaxed from parallel spins. With the full k-points, and relaxed only where that promised a gain, the best other state lies 0.1 meV per Tc lower. That is so slight that parallel spins are shown by convention. The list leaves out the state without moments, which lies at +2183.", "Without a U, the gap in r²SCAN of a compound with moments on an open d shell can be several times too narrow."]}}